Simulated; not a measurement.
{"formula": "In8As7P", "space_group": "F-43m", "property": "point defect", "of": {"defect": "O on P's site"}, "method": {"name": "r²SCAN+rVV10 supercell at one k-point, searched from several starting structures in PBEsol, corrected for its size, and set against HSE06's band edges", "program": "VASP 6.6.1, with our DFT code for the band edges and the permittivity, and pydefect 0.10.1 for the correction", "known_error": "Twenty donors' levels were 0.15 eV from measured ones on average, but the seven deeper than 0.1 eV were 0.4 off and the worst 1.4; formation energies were 0.5 eV off for Schottky and Frenkel pairs, nearly all in halides, and a like calculation of neutral oxygen vacancies was 0.8 eV off."}, "notes": ["O₂ is taken as no richer than at 1000 K and 1 bar, and all else is at 0 K."], "caution": "Some of these results are doubtful; see the notes after them.", "structure": {"cell": {"a": 12.114}, "sites": [["In", "16e", 0.1251, 0.1251, 0.1251], ["In", "16e", 0.6228, 0.6228, 0.6228], ["As", "4a", 0, 0, 0], ["As", "24g", 0.5004, 0.25, 0.25], ["P", "4b", 0.5, 0.5, 0.5]], "relaxed_in": "r²SCAN+rVV10", "starting_structure": "an ordered model of a disordered alloy, made by putting other elements into a structure from the Materials Project or the Crystallography Open Database and relaxing it with the learned potential PET-OMat"}, "values": {"host_band_gap_eV": 0.53, "stable_charges": [1, 0], "further_charges_may_be_stable": true, "transition_levels": [{"charges": "+1/0", "above_valence_band_eV": null, "below_conduction_band_eV": null}], "formation_energy_with_fermi_level_at_valence_band_top_eV": {"+1": null, "0": 1.89}, "formation_energy_with_fermi_level_in_mid_gap_eV": null, "growth_for_these_energies": {"favours_the_defect": "most", "chemical_potentials_from_elements_at_0_K_eV": {"O": -3.3, "P": -0.7}, "in_equilibrium_with": ["elemental In", "solid InAs from the Materials Project", "solid In₂O(PO₄) from the Materials Project"]}}, "ground_state": {"method": "r²SCAN+rVV10", "program": "our DFT code", "energy_above_hull_meV_per_atom": 2, "magnetic_order": "none"}, "notes_on_the_results": {"notes": ["Charges from +1 to −1 were calculated, in a supercell of 64 atoms whose images lie 12.1 Å apart. There, at one mean-value k-point, away from Γ, VASP relaxed seven defect structures with PBEsol, and then, with r²SCAN+rVV10, the best at each charge that the defect held. A relaxation stops, often at its first step in the second functional, once it is predicted to gain under 4 meV more in the first or 8 meV in the second, and that gain is counted. One that runs out of steps may have up to 50 meV left. The size correction (after Kumagai and Oba) uses a static permittivity of 14.5, from our DFT code's perturbation theory with r²SCAN. That functional gives this crystal a direct gap of only 0.26 eV, so the permittivity is a rough one, from a coarse k-mesh that avoids the points of high symmetry.", "Aligned by the mean electrostatic potential, HSE06's valence-band top lies 0.15 eV below r²SCAN+rVV10's, and its conduction-band bottom 0.15 eV above r²SCAN+rVV10's, whose gap is 0.23 eV with the supercell's settings. Unless it is said below, a deep level stays put while those edges move, so its depth changes by that edge's shift.", "The level (+1/0) is shallow: no deeper state of its electron was found by a search that began in PBEsol, and a hydrogen-like model with a calculated band mass of 0.051 free-electron masses binds it by under 0.01 eV. It isn't clear whether one of its orbitals shifts with a band edge from r²SCAN to HSE06, which leaves its formation energy unsettled.", "At a charge of +1, it has 4 In at 2.36 Å, where P had 4 In at 2.58 Å.", "These energies put the crystal 2 meV per atom above its competing phases of other formulas, which is within the functional's error, so it is taken as level with them, which narrows the chemical potentials' range or fixes them.", "These numbers aren't settled, and are only for information. With the Fermi level at the valence-band top, the formation energy came out at 1.37 eV at a charge of +1. Counted from the valence-band top, the runs put the level (+1/0) at 0.53 eV. In mid-gap the formation energy came out at 1.63 eV.", "With the Fermi level at the valence-band top, the formation energy is 2.80 eV at a charge of −1. By these runs that charge is never stable, and in a larger cell the defect may not keep it.", "A DX centre isn't ruled out, since the search has missed that deep state of charge −1 in other such donors. With so narrow a gap in r²SCAN the bands are far from parabolic, so the band mass is rough, and so is a shallow level's depth. Only the nearest neighbours are listed, so longer bonds may be left out.", "The remaining notes are on the crystal's structure and ground state.", "In r²SCAN+rVV10, a gap as narrow as this crystal's is often half the real one, or less."]}, "run_times": {"this_property": ["Our DFT code, r²SCAN single point, 2 runs (16 atoms): 9 s (3×3×3 k-mesh) and 18 s (5×5×5 k-mesh) on 4 vCPUs (AMD EPYC).", "Our DFT code, r²SCAN single point with band energies (16 atoms, 4×4×4 k-mesh, bands at 32 k-points): 14 s on 16 vCPUs (AMD EPYC).", "Our DFT code, r²SCAN single point with band energies, 3 runs (16 atoms, 4×4×4 k-mesh): from 13 s (bands at 2 k-points) to 17 s (bands at 4 k-points) on 4 vCPUs (AMD EPYC), summing to 45 s.", "Our DFT code, HSE06 single point (16 atoms, 4×4×4 k-mesh): 1.7 min on 16 vCPUs (AMD EPYC).", "Our DFT code, HSE06 single point with band energies (16 atoms, 4×4×4 k-mesh, bands at 2 k-points): 2.8 min on 16 vCPUs (AMD EPYC).", "Our DFT code, r²SCAN DFPT permittivity and Born charges with their ground state (16 atoms, 3×3×3 k-mesh): 91 s on 16 vCPUs (AMD EPYC).", "Our DFT code, r²SCAN DFPT Γ-point phonons with their ground state (16 atoms, 3×3×3 k-mesh): 12 min on 16 vCPUs (AMD EPYC).", "pydefect, finite-size charge corrections, 7 runs: 2 to 3 s each on 4 vCPUs (Intel Xeon), summing to 15 s.", "Its runs, timed or not, include those on the perfect crystal, and any on an element, but not those behind its hull of competing phases."]}}